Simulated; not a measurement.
{"formula": "Rb2CdNpO6", "space_group": "Fm-3m", "property": "band gap", "method": {"name": "HSE06, without phonons or spin–orbit coupling", "program": "dft"}, "notes": ["HSE06 exaggerates a metal's splitting of the spins, and can make a half-metal of one that really has no such gap, or no moments.", "The calculation keeps the crystal's symmetry, so it could miss a gap that needs orbitals or charges to order, or atoms to pair.", "The remaining notes are on the crystal's structure and ground state.", "Without a U, r²SCAN can turn an insulating oxide or halide with moments into a metal.", "r²SCAN can give a metal moments that are too large, or that the real one lacks, and can choose the wrong order."], "caution": "Some of these results are doubtful; see the notes after them.", "structure": {"cell": {"a": 8.551}, "sites": [["Rb", "8c", 0.25, 0.25, 0.25], ["Cd", "4a", 0, 0, 0], ["Np", "4b", 0.5, 0.5, 0.5], ["O", "24e", 0.2674, 0, 0]], "relaxed_in": "r²SCAN", "starting_structure": "a calculated one from the Alexandria database"}, "values": {"band_gap_eV": 0.0, "gap_of_one_spin_eV": 2.92, "sizes_of_the_largest_moments_within_atomic_spheres_μB": {"O": 0.15}}, "ground_state": {"method": "r²SCAN", "program": "dft", "energy_above_hull_meV_per_atom": 105, "band_gap_eV": 0.0, "band_gap_with_spin_orbit_eV": 0.0, "magnetic_order": "ferromagnetic", "kind_of_order_is_decided_in_this_method": false}, "notes_on_the_results": {"notes": ["It is a half-metal in HSE06: the majority spin has a gap of 2.92 eV, with the Fermi level about 0.4 eV above the gap's lower edge.", "In r²SCAN it is a half-metal too.", "The remaining notes are on the crystal's structure and ground state.", "The magnetic order is undecided, since the lowest states are too close to rank with confidence.", "Spin–orbit coupling takes the ground state's density of states at the Fermi level from 0.46 to 0.56 per eV per atom."], "on_the_method": {"known_error": "In our tests HSE06 and r²SCAN disagreed on which magnets are half-metals, as on Co₂MnSi and Co₂FeSi, and we have no test of one spin's gap against measurement."}}, "run_times": {"this_property": ["HSE06 single point with band energies (10 atoms, 5×5×5 k-mesh, bands at 8 k-points, spin-polarised): 3.0 min on 16 vCPUs (Intel Xeon).", "PBEsol+U single point, 2 runs (10 atoms, 16 k-points, spin-polarised): 5 to 6 s each on 4 vCPUs (Intel Xeon).", "HSE06 single point (10 atoms, 5×5×5 k-mesh, spin-polarised): 53 s on 16 vCPUs (Intel Xeon).", "Together these used 64 vCPU-minutes."]}}